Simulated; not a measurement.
{"formula": "Al2Si2O7", "space_group": "C2/c", "property": "point defect", "of": {"defect": "Nd on Al's site"}, "method": {"name": "r²SCAN supercell at one k-point, searched from several starting structures in PBEsol, corrected for its size, and set against HSE06's band edges, with the 4f electrons of Nd held in the core, as many as Nd³⁺ has", "program": "VASP 6.6.1, with our DFT code for the band edges and the permittivity, and pydefect 0.10.1 for the correction", "known_error": "This sort of defect wasn't checked systematically, but donors' levels deeper than 0.1 eV were 0.4 eV from measured ones on average, and anion vacancies' 0.6 eV; any level at which the 4f shell of Nd gains or loses an electron is missing, and so is any charge that needs one, and localised holes were up to 0.8 eV too deep; formation energies were 0.5 eV off for Schottky and Frenkel pairs, nearly all in halides, and a like calculation of neutral oxygen vacancies was 0.8 eV off."}, "notes": ["Charges from +4 to −2 were calculated, in a supercell of 88 atoms whose images lie 9.5 Å apart. There, at one mean-value k-point, away from Γ, VASP relaxed 31 defect structures with PBEsol, and then, with r²SCAN, the best at each charge that the defect held. A relaxation stops, often at its first step in the second functional, once it is predicted to gain under 4 meV more in the first or 8 meV in the second, and that gain is counted. One that runs out of steps may have up to 50 meV left. The size correction (after Kumagai and Oba) uses a static permittivity of 5.7 to 7.1 by axis.", "The 4f electrons of Nd are held in the core, so any band edge, level or trapping that they would bring is left out.", "An electron that might trap itself beside it wasn't sought. Only the nearest neighbours are listed, so longer bonds may be left out. HSE06 often makes so wide a gap too narrow, by a few tenths of an eV or, in the widest, by over 2 eV, so levels may lie further from one edge or both than is given, and one just inside the true gap may be missed. The edges' error also passes into the formation energies of charged states, and of those with a shallow or localised carrier.", "The remaining notes are on the crystal's structure and ground state.", "The gap in r²SCAN is typically 20 to 30% too narrow, by our tests."], "caution": "Some of these results are doubtful; see the notes after them.", "structure": {"cell": {"a": 6.91, "b": 7.656, "c": 9.4, "beta": 111.5}, "sites": [["Al", "8f", 0.1753, 0.0743, 0.4782], ["Si", "8f", 0.2386, 0.2533, 0.7953], ["O", "4e", 0, 0.6817, 0.25], ["O", "8f", 0.1078, 0.0901, 0.1055], ["O", "8f", 0.2144, 0.4209, 0.106], ["O", "8f", 0.2192, 0.2685, 0.366]], "relaxed_in": "r²SCAN", "starting_structure": "a calculated one from the Materials Project"}, "values": {"host_band_gap_eV": 7.19, "stable_charges": [1, 0, -2], "further_charges_may_be_stable": true, "transition_levels": [{"charges": "+1/0", "above_valence_band_eV": 1.75, "below_conduction_band_eV": 5.44, "kind": "hole localised at the defect"}, {"charges": "0/-2", "above_valence_band_eV": 6.3, "below_conduction_band_eV": 0.89}], "formation_energy_with_fermi_level_at_valence_band_top_eV": {"+1": 0.8, "0": 2.55, "-1": 8.96, "-2": 15.16}, "formation_energy_with_fermi_level_in_mid_gap_eV": 2.55, "growth_for_these_energies": {"favours_the_defect": "most", "chemical_potentials_from_elements_at_0_K_eV": {"Nd": -8.24, "Al": -6.64}, "in_equilibrium_with": ["the phases into which the crystal would decompose, in its place", "solid SiO₂ from the Materials Project", "solid Al₂SiO₅ from the Materials Project", "solid Nd₂Si₂O₇ from the Materials Project"]}, "unpaired_electrons_outside_4f_shells": {"+1": 1, "0": 0, "-2": 0}, "capture_of_a_carrier": {"charge_before": 1, "captures": "electron", "zero_phonon_line_eV": 5.44, "relaxation_energy_eV": 1.7, "mean_phonon_energy_meV": 75, "huang_rhys_factor": null, "classical_barrier_to_nonradiative_capture_eV": 2.04, "emission_peak_if_radiative_eV": 3.73, "emission_width_at_300_K_eV": 0.89}}, "ground_state": {"method": "r²SCAN", "program": "our DFT code", "energy_above_hull_meV_per_atom": 8, "magnetic_order": "none"}, "notes_on_the_results": {"notes": ["Aligned by the mean electrostatic potential, HSE06's valence-band top lies 0.89 eV below r²SCAN's, and its conduction-band bottom 0.22 eV above r²SCAN's, whose gap is 6.07 eV with the supercell's settings. Unless it is said below, a deep level stays put while those edges move, so its depth changes by that edge's shift.", "At the level (+1/0) the hole is localised on a single O (one with 1 Al, 1 Nd and 1 Si neighbours). Its energy is taken from the orbital that it empties, in the distorted cell with that orbital filled, since r²SCAN would spread it out, and moves with the valence-band top from r²SCAN to HSE06. The level (0/−2) takes more than one electron at once (negative U), and there the charge −1 lies 0.11 eV higher.", "At a charge of 0, it has 5 O at 2.15 to 2.43 Å, where Al had 5 O at 1.74 to 1.91 Å, and lies 0.6 Å off the site, and one O atom has moved 1.0 Å away from the defect's site. At a charge of −2, it has 7 O at 2.22 to 2.66 Å, where Al had 5 O at 1.74 to 1.91 Å, and lies 0.9 Å off the site, and one O atom has moved 1.5 Å away from the defect's site. At a charge of +1 the defect has the localised hole. 74% of its orbital is on one O, with 14% on another O nearby. The first O's bond to Si, of 1.62 Å, lengthens by 0.05 Å, its bond to Al, of 1.85 Å, lengthens by 0.06 Å, and its bond to Nd, of 2.43 Å, lengthens by 0.77 Å. The O moves 0.36 Å relative to those neighbours.", "These energies put the crystal 8 meV per atom above its competing phases of other formulas, which is within the functional's error, so it is taken as level with them, which narrows the chemical potentials' range or fixes them.", "At a charge of +1 the defect can capture an electron from the conduction-band bottom, which frees 5.44 eV. The atoms then move, by 10.5 amu^½ Å in mass-weighted distance, and give 1.70 eV to phonons, so the emission peaks at 3.73 eV. Of that relaxation, 0.41 eV is the correction for the cell's size, mostly for the ions' polarisation beyond it. The motion and its forces are only those within the cell. By the forces that set off that motion, the phonons' mean energy is 75 meV, and so the Huang–Rhys factor is 23. That makes the band 0.84 eV wide at half its height in the cold, and 0.89 eV at 300 K. The two states' parabolas cross 2.0 eV up, which is the classical barrier to capture without light. Any error in HSE06's gap passes into these energies. Stiff modes rule the phonons' mean energy, and far softer ones the atoms' motion, so that Huang–Rhys factor can't be trusted. This isn't the light of a transition within Nd's own d or f shells, which wasn't calculated. In our tests in GaN, this method's emission peaks were 0.15 to 0.9 eV too low.", "These further numbers aren't settled. A state at a charge of +2 isn't counted, since this method can't put a further, loosely held hole on the same footing as the trapped first one. If it is counted, then by r²SCAN's own states, at +4, +3, +2, +1, 0, −1 and −2, without the trapped one, (+2/0) lies 0.54 eV above the valence-band top.", "By this method a hole also traps itself in the perfect crystal, by 0.95 eV, so no more than the rest of its depth binds it to the defect.", "With the Fermi level at the valence-band top, the formation energy is 2.51 eV at a charge of +4. By these runs that charge is never stable, and in a larger cell the defect may not keep it.", "O₂ is taken as no richer than at 1000 K and 1 bar, and all else is at 0 K. The supercell's shape and volume were held, and the strain around this Nd reaches its images, so the formation energies may be too high or too low."]}, "run_times": {"this_property": ["Our DFT code, r²SCAN single point (22 atoms, 45 k-points): 8 s on 4 vCPUs (AMD EPYC).", "Our DFT code, HSE06 single point (22 atoms, 30 k-points): 32 s on 16 vCPUs (AMD EPYC).", "Our DFT code, r²SCAN single point with band energies (22 atoms, 108 k-points, bands at 4 k-points): 6 s on 16 vCPUs (AMD EPYC).", "Our DFT code, r²SCAN DFPT Γ-point phonons, permittivity and Born charges with their ground state (22 atoms, 45 k-points, further k-points of its own for the field's response): 4 s on one H100 GPU.", "pydefect, finite-size charge corrections, 40 runs: 2 to 5 s each on 4 vCPUs, summing to 1.8 min.", "Its runs, timed or not, include those on the perfect crystal, and any on an element, but not those behind its hull of competing phases."]}}